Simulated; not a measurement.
{"material": "I4/mmm Pt₂Si(101) on I4/mmm TiAl₃(101)", "family": "joints between two conductors", "design": {"substrate": "TiAl3", "film": "Pt2Si", "fit": 1}, "method": "One abrupt interface between two stoichiometric slabs in vacuum, at 0 K, with the film strained to the substrate. Indices are on the axes of each space group's standard setting. Each crystal was relaxed beforehand in r²SCAN+rVV10 in VASP. The learned potential PET-MAD ranked its faces and endings, and with D3 chose the arrangement, and but for magnetic metals and some other magnets set the film's thinning and inner displacements and each slab's far face, which DFT holds as they are. r²SCAN+rVV10 in our DFT code (PAW, 480 eV, dipole correction) relaxed up to 6 Å on each side of the interface, and the same atoms of each slab alone, for up to three pairs of endings. The values are those of the pair with the highest work of separation less the cost of its two cuts, which is the potential's less what the bare slabs gain in DFT.", "check_against_measurements": {"summary": "The works were compared with published values for 30 pairs. The 6 pairs of solid elements, whose values rest on estimated surface energies, were 0.27 J/m² off (root mean square), but the 24 of a metal on a carbide, nitride or boride, mostly measured as liquid drops and then raised by 28% (the median by which the solid metals' calculated surface energies exceed their liquids' measured surface tensions), were 1.3 J/m² too high on average, and their differences hardly beat predicting none (1.15 against 1.26 J/m²). The work functions of 41 faces, nearly all of elements, were 0.31 eV off, and 0.11 eV too low on average. Works between other compounds, and the distance, are unchecked. About a fifth of the library was added after this comparison: most of its magnets, ordered alloys and semimetals, every crystal of over 24 atoms, and those with Pr, Nd or a noble gas.", "properties": {"work of separation": {"bar": "missed, with an error in a change of 1.18 J/m², against a bar of 0.45 and 1.44 for predicting no change", "least_change_taken_as_resolved": "1.45 J/m²"}, "contact potential": {"bar": "missed, with an error in a change of 0.41 eV, against a bar of 0.30 and 0.82 for predicting no change", "least_change_taken_as_resolved": "0.45 eV"}}}, "warnings": ["Nothing tests how far the two crystals would react in time, or whether this interface could be grown. Other faces, endings or oxygen contents can give very different values."], "caution": "Some of these results are doubtful; see the notes after them.", "substrate": {"formula": "TiAl3", "space_group": "I4/mmm", "lattice_lengths_A": [3.816, 3.816, 8.548], "face": "(101)", "cells_in_the_ending": 1, "outer_planes_before_relaxing": "Al, Ti at 0.9 Å, Al at 1.7 Å, Al at 2.6 Å", "on_the_relaxed_bare_face": "each element's outermost atom lies at a depth of 0.0 Å for Al and 0.8 Å for Ti", "bare_work_function_eV": 4.46}, "film": {"formula": "Pt2Si", "space_group": "I4/mmm", "lattice_lengths_A": [3.938, 3.938, 5.954], "face": "(101)", "cells_in_the_ending": 1, "outer_planes_before_relaxing": "Pt, Si at 0.8 Å, Pt at 1.6 Å", "on_the_relaxed_bare_face": "each element's outermost atom lies at a depth of 0.0 Å for Pt and 0.5 Å for Si", "note": "The lattice lengths are the unstrained crystal's, and the bare levels the strained film's.", "bare_work_function_eV": 4.98}, "fit": "9 cells of Pt₂Si(101) on 7 of TiAl₃(101), with [12-1] along [15-1], in 125.0 Å² and 220 atoms; the film is strained by +0.1% and −1.2% in the plane and +0.8% along its normal", "values": {"work_of_separation_J_per_m2": 3.65, "shortest_distance_across_A": 2.38, "contact_potential_eV": 0.51}, "standard_errors": {"work_of_separation_J_per_m2": 0.17, "contact_potential_eV": 0.2, "shortest_distance_across_A": 0.02}, "definitions": {"work_of_separation_J_per_m2": "The energy to part the interface into two relaxed slabs, with the film still strained.", "shortest_distance_across_A": "The shortest distance between an atom of the substrate and one of the film.", "contact_potential_eV": "The film's work function less the substrate's, on the bare faces that join.", "standard_errors": "Rough allowances for tied endings, a field in a slab, charge in r²SCAN's bands or a semimetal's gap on the k-mesh. They aren't statistical, and leave out the method's own error."}, "search": ["the learned potential PET-MAD, with D3's dispersion, relaxed 32 placings of 2 pairs of endings, and has a work of separation of 3.75 J/m² for this one", "TiAl₃ ends, before relaxing and in one cell of its face, in Al, Ti at 0.9 Å, Al at 1.7 Å, Al at 2.6 Å", "Pt₂Si ends, before relaxing and in one cell of its face, in Pt, Si at 0.8 Å, Pt at 1.6 Å"], "other_endings": ["in the same DFT with TiAl₃ ending in Al, Al at 0.9 Å, Ti at 1.7 Å, Al at 2.6 Å, which ranks 0.34 J/m² behind: contact potential +0.91 eV and work of separation 3.31 J/m², with a bare work function of 4.07 eV for TiAl₃ and Pt–Al nearest across (its joined cell's furthest atom, of Pt, moved 1.59 Å; less sure, for a rearranged joined cell)", "another pair of endings ties with the first, in this ranking or in the potential's alone, so its values could have come first"], "bonding": "shortest distance across 2.38 Å (Pt–Al, the film's atom first); contacts within 1.17 times their covalent radii and 0.7 Å of both atoms' shortest: Pt–Al 27.2 per nm² at 2.38–2.93 Å, Si–Al 4.8 per nm² at 2.58–2.71 Å, Pt–Ti 15.2 per nm² at 2.59–3.15 Å, Si–Ti 3.2 per nm² at 2.86–3.01 Å", "structure": {"cell_A": [[-9.539, 4.681, 0.0], [-7.631, -9.361, 0.0], [0.0, 0.0, 40.32]], "symbols": "Al Al Ti Al Al Al Ti Al Al Al Ti Al Al Al Ti Al Al Al Ti Al Al Al Ti Al Al Al Ti Al Al Al Ti Al Al Al Ti Al Al Al Ti Al Al Al Ti Al Al Al Ti Al Al Al Ti Al Al Al Ti Al Al Al Ti Al Al Al Ti Al Al Al Ti Al Al Al Ti Al Al Al Ti Al Al Al Ti Al Al Al Ti Al Al Al Ti Al Al Al Ti Al Al Al Ti Al Al Al Ti Al Al Al Ti Al Al Al Ti Al Al Al Ti Al Pt Si Pt Pt Si Pt Pt Si Pt Pt Si Pt Pt Si Pt Pt Si Pt Pt Si Pt Pt Si Pt Pt Si Pt Pt Si Pt Pt Si Pt Pt Si Pt Pt Si Pt Pt Si Pt Pt Si Pt Pt Si Pt Pt Si Pt Pt Si Pt Pt Si Pt Pt Si Pt Pt Si Pt Pt Si Pt Pt Si Pt Pt Si Pt Pt Si Pt Pt Si Pt Pt Si Pt Pt Si Pt Pt Si Pt Pt Si Pt Pt Si Pt Pt Si Pt Pt Si Pt Pt Si Pt Pt Si Pt Pt Si Pt", "substrate_atoms": 112, "positions_from_the_learned_potential_A": [[-11.45, -1.14, 7.42], [-9.54, -2.82, 8.17], [-11.45, -4.67, 9.0], [-11.45, -1.95, 9.93], [-9.54, -3.9, 10.77], [-9.54, -1.16, 11.64], [-11.45, -3.11, 12.5], [-11.45, -0.38, 13.37], [-9.54, -2.33, 14.24], [-11.46, -4.28, 15.09], [-11.45, -1.55, 15.96], [-9.56, -3.51, 16.83], [-9.52, -0.8, 17.68], [-11.5, -2.7, 18.47], [-13.57, -4.6, 19.38], [-9.69, -1.66, 20.56], [-9.54, 3.54, 7.42], [-7.63, 1.86, 8.17], [-9.54, 0.01, 9.0], [-9.54, 2.73, 9.93], [-7.63, 0.78, 10.77], [-7.63, 3.52, 11.64], [-9.54, 1.57, 12.5], [-9.54, 4.3, 13.37], [-7.63, 2.35, 14.24], [-9.53, 0.39, 15.1], [-9.54, 3.11, 15.95], [-7.6, 1.15, 16.88], [-15.32, -5.51, 17.69], [-9.54, 1.88, 18.57], [-11.45, -0.01, 19.35], [-7.57, 2.48, 20.19], [-7.63, -1.14, 7.42], [-5.73, -2.82, 8.17], [-7.63, -4.67, 9.0], [-7.63, -1.95, 9.93], [-5.73, -3.9, 10.77], [-5.73, -1.16, 11.64], [-7.63, -3.11, 12.5], [-7.63, -0.38, 13.37], [-5.72, -2.33, 14.24], [-7.63, -4.27, 15.09], [-7.6, -1.55, 15.98], [-5.69, -3.49, 16.83], [-5.63, -0.79, 17.74], [-7.61, -2.73, 18.5], [-9.64, -4.67, 19.43], [-5.61, -1.91, 20.39], [-13.36, -5.82, 7.42], [-3.82, 1.86, 8.17], [-5.73, 0.01, 9.0], [-5.73, 2.73, 9.93], [-3.82, 0.78, 10.77], [-11.45, -5.84, 11.64], [-5.72, 1.57, 12.5], [-13.35, -5.06, 13.37], [-11.45, -7.01, 14.24], [-5.72, 0.39, 15.1], [-13.38, -6.24, 15.96], [-3.82, 1.16, 16.83], [-11.53, -5.42, 17.66], [-5.65, 1.91, 18.59], [-7.58, -0.13, 19.46], [-11.96, -6.21, 20.67], [-3.82, -1.14, 7.42], [-11.45, 1.86, 8.17], [-3.82, -4.67, 9.0], [-3.82, -1.95, 9.93], [-11.45, 0.78, 10.77], [-1.91, -1.16, 11.64], [-3.82, -3.11, 12.5], [-3.82, -0.38, 13.37], [-1.91, -2.33, 14.24], [-3.81, -4.27, 15.08], [-3.78, -1.55, 15.96], [-11.43, 1.17, 16.83], [-1.84, -0.8, 17.75], [-3.77, -2.74, 18.59], [-5.68, -4.64, 19.37], [-1.87, -2.07, 20.33], [-9.54, -5.82, 7.42], [-7.63, -7.5, 8.17], [-1.91, 0.01, 9.0], [-9.54, -6.63, 9.93], [-7.63, -8.59, 10.77], [-7.63, -5.84, 11.64], [-9.54, -7.79, 12.5], [-9.54, -5.06, 13.37], [-7.63, -7.01, 14.24], [-1.91, 0.4, 15.11], [-9.56, -6.22, 15.95], [-7.59, -8.21, 16.8], [-7.65, -5.4, 17.66], [-9.49, -7.4, 18.35], [-3.61, 0.08, 19.56], [-7.59, -5.91, 20.6], [-5.73, -5.82, 7.42], [-13.36, -2.82, 8.17], [-15.26, -4.67, 9.0], [-5.73, -6.63, 9.93], [-13.36, -3.9, 10.77], [-13.36, -1.16, 11.64], [-15.26, -3.11, 12.5], [-5.72, -5.06, 13.37], [-13.35, -2.33, 14.24], [-15.27, -4.29, 15.08], [-5.73, -6.21, 15.95], [-13.41, -3.5, 16.81], [-13.35, -0.76, 17.64], [-15.3, -2.66, 18.48], [-17.09, -4.63, 19.56], [-13.26, -1.56, 20.47], [-13.44, -0.78, 32.9], [-5.75, -4.09, 32.39], [-3.54, -3.21, 31.42], [-5.72, -4.06, 29.84], [-3.56, -3.21, 29.01], [-13.47, -0.79, 28.19], [-3.68, -3.25, 26.55], [-13.6, -0.86, 25.69], [-5.89, -4.14, 24.9], [-13.68, -0.93, 23.17], [-13.45, -3.21, 22.51], [-3.84, -3.61, 21.16], [-10.89, 2.34, 32.9], [-3.21, -0.97, 32.39], [-0.99, -0.09, 31.42], [-3.18, -0.94, 29.84], [-1.01, -0.09, 29.01], [-10.92, 2.33, 28.19], [-1.13, -0.13, 26.55], [-11.07, 2.27, 25.68], [-3.4, -1.02, 24.87], [-11.31, 2.16, 23.18], [-11.51, -0.1, 22.36], [-1.42, -0.16, 21.81], [-15.98, -3.91, 32.9], [-8.29, -7.21, 32.39], [-6.08, -6.33, 31.42], [-8.27, -7.18, 29.84], [-6.1, -6.33, 29.01], [-16.01, -3.91, 28.19], [-6.22, -6.37, 26.55], [-16.12, -3.99, 25.74], [-8.45, -7.23, 24.98], [-16.27, -4.0, 23.34], [-9.13, 3.14, 22.43], [-15.32, -2.84, 20.94], [-7.93, -4.95, 32.9], [-9.78, -3.57, 32.39], [-7.56, -2.69, 31.42], [-9.75, -3.54, 29.84], [-7.59, -2.69, 29.01], [-7.96, -4.95, 28.19], [-7.7, -2.73, 26.55], [-8.06, -4.97, 25.72], [-9.94, -3.59, 24.9], [-8.08, -4.96, 23.25], [-8.42, -7.24, 22.63], [-7.74, -3.28, 20.92], [-5.38, -1.83, 32.9], [-7.23, -0.45, 32.39], [-5.02, 0.43, 31.42], [-7.21, -0.42, 29.84], [-5.04, 0.43, 29.01], [-5.41, -1.83, 28.19], [-5.16, 0.39, 26.55], [-5.53, -1.87, 25.72], [-7.39, -0.55, 24.91], [-5.65, -1.93, 23.19], [-5.94, -4.2, 22.41], [-5.45, 0.49, 21.35], [-2.84, 1.3, 32.9], [-12.32, -6.69, 32.39], [-10.11, -5.81, 31.42], [-12.29, -6.66, 29.84], [-10.13, -5.81, 29.01], [-2.87, 1.29, 28.19], [-10.25, -5.85, 26.55], [-2.97, 1.22, 25.71], [-12.44, -6.72, 25.1], [-3.2, 1.39, 23.25], [-3.62, -0.93, 22.41], [-9.73, -7.16, 20.68], [-11.95, -4.43, 32.9], [-13.8, -3.05, 32.39], [-11.59, -2.17, 31.42], [-13.78, -3.02, 29.84], [-11.61, -2.17, 29.01], [-11.98, -4.43, 28.19], [-11.73, -2.21, 26.55], [-12.11, -4.43, 25.68], [-13.99, -3.11, 24.86], [-11.84, -4.85, 23.17], [-5.41, 2.33, 22.9], [-11.55, -3.42, 20.83], [-9.41, -1.31, 32.9], [-11.26, 0.07, 32.39], [-9.05, 0.95, 31.42], [-11.23, 0.1, 29.84], [-9.07, 0.95, 29.01], [-9.44, -1.31, 28.19], [-9.19, 0.91, 26.55], [-9.57, -1.33, 25.72], [-11.48, 0.0, 24.88], [-9.59, -1.22, 23.24], [-9.81, -3.5, 22.5], [-9.54, 0.99, 21.1], [-6.87, 1.82, 32.9], [-8.72, 3.19, 32.39], [-14.14, -5.29, 31.42], [-8.69, 3.22, 29.84], [-14.16, -5.29, 29.01], [-6.9, 1.81, 28.19], [-14.27, -5.33, 26.55], [-7.02, 1.75, 25.61], [-8.94, 3.1, 24.91], [-7.56, 1.46, 23.12], [-7.51, -0.77, 22.14], [-14.43, -5.37, 21.91]], "relaxed_positions_A": [[-11.45, -1.14, 7.42], [-9.54, -2.82, 8.17], [-11.45, -4.67, 9.0], [-11.45, -1.95, 9.93], [-9.54, -3.9, 10.77], [-9.54, -1.16, 11.64], [-11.45, -3.11, 12.5], [-11.45, -0.38, 13.37], [-9.54, -2.33, 14.24], [-11.46, -4.28, 15.11], [-11.46, -1.55, 15.98], [-9.57, -3.51, 16.87], [-9.57, -0.82, 17.71], [-11.53, -2.67, 18.54], [-13.62, -4.58, 19.43], [-9.91, -1.69, 20.61], [-9.54, 3.54, 7.42], [-7.63, 1.86, 8.17], [-9.54, 0.01, 9.0], [-9.54, 2.73, 9.93], [-7.63, 0.78, 10.77], [-7.63, 3.52, 11.64], [-9.54, 1.57, 12.5], [-9.54, 4.3, 13.37], [-7.63, 2.35, 14.24], [-9.53, 0.39, 15.11], [-9.55, 3.11, 15.97], [-7.62, 1.15, 16.9], [-15.34, -5.5, 17.71], [-9.57, 1.88, 18.57], [-11.47, 0.05, 19.37], [-7.63, 2.49, 20.2], [-7.63, -1.14, 7.42], [-5.73, -2.82, 8.17], [-7.63, -4.67, 9.0], [-7.63, -1.95, 9.93], [-5.73, -3.9, 10.77], [-5.73, -1.16, 11.64], [-7.63, -3.11, 12.5], [-7.63, -0.38, 13.37], [-5.72, -2.33, 14.24], [-7.63, -4.26, 15.12], [-7.62, -1.54, 16.02], [-5.69, -3.47, 16.87], [-5.65, -0.77, 17.82], [-7.61, -2.74, 18.57], [-9.65, -4.69, 19.46], [-5.5, -1.77, 20.51], [-13.36, -5.82, 7.42], [-3.82, 1.86, 8.17], [-5.73, 0.01, 9.0], [-5.73, 2.73, 9.93], [-3.82, 0.78, 10.77], [-11.45, -5.84, 11.64], [-5.72, 1.57, 12.5], [-13.35, -5.06, 13.37], [-11.45, -7.01, 14.24], [-5.73, 0.39, 15.13], [-13.38, -6.24, 15.98], [-3.82, 1.16, 16.86], [-11.53, -5.43, 17.71], [-5.67, 1.94, 18.59], [-7.72, -0.16, 19.5], [-11.93, -6.25, 20.65], [-3.82, -1.14, 7.42], [-11.45, 1.86, 8.17], [-3.82, -4.67, 9.0], [-3.82, -1.95, 9.93], [-11.45, 0.78, 10.77], [-1.91, -1.16, 11.64], [-3.82, -3.11, 12.5], [-3.82, -0.38, 13.37], [-1.91, -2.33, 14.24], [-3.82, -4.27, 15.1], [-3.8, -1.54, 15.99], [-11.46, 1.18, 16.83], [-1.84, -0.77, 17.79], [-3.78, -2.68, 18.61], [-5.65, -4.63, 19.49], [-1.93, -2.01, 20.38], [-9.54, -5.82, 7.42], [-7.63, -7.5, 8.17], [-1.91, 0.01, 9.0], [-9.54, -6.63, 9.93], [-7.63, -8.59, 10.77], [-7.63, -5.84, 11.64], [-9.54, -7.79, 12.5], [-9.54, -5.06, 13.37], [-7.63, -7.01, 14.24], [-1.9, 0.4, 15.12], [-9.55, -6.21, 15.98], [-7.58, -8.19, 16.82], [-7.63, -5.38, 17.72], [-9.46, -7.38, 18.38], [-3.55, 0.19, 19.65], [-7.6, -5.67, 20.83], [-5.73, -5.82, 7.42], [-13.36, -2.82, 8.17], [-15.26, -4.67, 9.0], [-5.73, -6.63, 9.93], [-13.36, -3.9, 10.77], [-13.36, -1.16, 11.64], [-15.26, -3.11, 12.5], [-5.72, -5.06, 13.37], [-13.35, -2.33, 14.24], [-15.27, -4.29, 15.09], [-5.73, -6.21, 15.98], [-13.41, -3.51, 16.84], [-13.37, -0.76, 17.7], [-15.29, -2.63, 18.52], [-17.05, -4.59, 19.61], [-13.15, -1.61, 20.53], [-13.38, -0.86, 32.95], [-5.7, -4.16, 32.45], [-3.48, -3.28, 31.48], [-5.67, -4.14, 29.9], [-3.51, -3.28, 29.06], [-13.42, -0.87, 28.25], [-3.62, -3.33, 26.6], [-13.53, -0.91, 25.74], [-5.83, -4.24, 24.96], [-13.59, -0.95, 23.22], [-13.55, -3.22, 22.53], [-3.83, -3.64, 21.21], [-10.84, 2.26, 32.95], [-3.15, -1.04, 32.45], [-0.94, -0.16, 31.48], [-3.13, -1.02, 29.9], [-0.96, -0.16, 29.06], [-10.87, 2.25, 28.25], [-1.08, -0.21, 26.6], [-11.04, 2.2, 25.69], [-3.34, -1.08, 24.89], [-11.34, 2.13, 23.13], [-11.44, -0.18, 22.32], [-1.35, -0.11, 21.84], [-15.93, -3.98, 32.95], [-8.24, -7.28, 32.45], [-6.03, -6.4, 31.48], [-8.21, -7.26, 29.9], [-6.05, -6.4, 29.06], [-15.96, -3.99, 28.25], [-6.17, -6.45, 26.6], [-16.07, -4.06, 25.78], [-8.39, -7.29, 25.06], [-16.2, -3.99, 23.37], [-9.13, 3.14, 22.48], [-15.36, -2.71, 20.98], [-7.87, -5.02, 32.95], [-9.72, -3.64, 32.45], [-7.51, -2.76, 31.48], [-9.7, -3.62, 29.9], [-7.53, -2.76, 29.06], [-7.9, -5.03, 28.25], [-7.65, -2.81, 26.6], [-8.02, -5.03, 25.78], [-9.9, -3.64, 24.97], [-8.09, -4.93, 23.31], [-8.41, -7.23, 22.71], [-7.75, -2.91, 21.03], [-5.33, -1.9, 32.95], [-7.18, -0.52, 32.45], [-4.97, 0.36, 31.48], [-7.15, -0.5, 29.9], [-4.99, 0.36, 29.06], [-5.36, -1.91, 28.25], [-5.11, 0.31, 26.6], [-5.46, -1.96, 25.74], [-7.3, -0.63, 24.93], [-5.41, -2.15, 23.21], [-5.94, -4.36, 22.39], [-5.66, 0.8, 21.01], [-2.79, 1.22, 32.95], [-12.27, -6.76, 32.45], [-10.06, -5.88, 31.48], [-12.24, -6.74, 29.9], [-10.08, -5.88, 29.06], [-2.82, 1.21, 28.25], [-10.19, -5.93, 26.6], [-2.91, 1.14, 25.76], [-12.42, -6.81, 25.15], [-3.15, 1.35, 23.31], [-3.64, -0.82, 22.33], [-9.65, -7.07, 20.72], [-11.9, -4.5, 32.95], [-13.75, -3.12, 32.45], [-11.54, -2.24, 31.48], [-13.73, -3.1, 29.9], [-11.56, -2.24, 29.06], [-11.93, -4.51, 28.25], [-11.68, -2.29, 26.6], [-12.06, -4.51, 25.77], [-13.92, -3.17, 24.93], [-11.97, -4.82, 23.33], [-5.35, 2.28, 22.91], [-11.57, -3.66, 20.87], [-9.36, -1.38, 32.95], [-11.21, -0.0, 32.45], [-9.0, 0.88, 31.48], [-11.18, 0.02, 29.9], [-9.02, 0.88, 29.06], [-9.39, -1.39, 28.25], [-9.13, 0.83, 26.6], [-9.5, -1.4, 25.73], [-11.38, -0.07, 24.88], [-9.45, -1.27, 23.18], [-9.88, -3.56, 22.56], [-9.6, 1.08, 21.13], [-6.81, 1.74, 32.95], [-8.66, 3.12, 32.45], [-14.08, -5.36, 31.48], [-8.64, 3.14, 29.9], [-14.1, -5.36, 29.06], [-6.84, 1.73, 28.25], [-14.22, -5.41, 26.6], [-7.01, 1.69, 25.65], [-8.92, 3.04, 24.93], [-7.54, 1.43, 23.14], [-7.19, -0.81, 22.38], [-14.42, -5.4, 21.93]], "largest_force_eV_per_A": 0.053}, "notes_on_the_results": {"warnings": ["The joined cell has rearranged, moving an atom of Pt in Pt₂Si by 1.6 Å, and another search could end elsewhere."]}, "run_times": ["structure search with the learned potential PET-MAD and D3 (220 atoms): 329 s on 16 vCPUs (Intel Xeon).", "r²SCAN+rVV10 relaxation of a slab in our DFT code, 5 runs (108 to 220 atoms): 31 to 1,027 s each on 16 vCPUs (AMD EPYC).", "r²SCAN+rVV10 single point of a slab in our DFT code, 2 runs (220 atoms): 725 to 1,010 s each on 60 vCPUs (Intel Xeon).", "r²SCAN+rVV10 single point of a slab in our DFT code, 3 runs (108 to 112 atoms): 53 to 212 s each on 16 vCPUs (AMD EPYC, Intel Xeon)."]}